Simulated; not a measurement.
{"fragment": "Ru(Me-amd)2(CO)", "formula": "RuC9H18N4O", "abbreviations": {"Me-amd": "N,N'-dimethylacetamidinate, C4H9N2"}, "face": "RuAl(110)", "about": "Part of a network of reactions for the thermal atomic layer deposition of RuAl on itself. The slab was cut from the crystal at rev-vdW-DF2's lattice (a = 2.993 Å), and is 6.3 Å thick, with its lowest 50% of atoms held and Al and Ru outermost. In rev-vdW-DF2 its surface energy is 42% above that of the lowest face that was tried, (100), at chemical potentials midway between those of the film's equilibria with its two neighbouring solids. In rev-vdW-DF2's tests of this slab with Cl, CO and an adatom, a finer k-mesh than the energies' moved an energy of adsorption by up to 0.007 eV (0.4%), a wider cell (where the site was the same) by 0.01 eV (0.6%), and more held layers by 0.05 eV (2.7%), where the percentages are of those energies' mean size. The clean slab has no moment in rev-vdW-DF2, but r²SCAN+rVV10 has a magnetic state that is 1 meV an atom lower, which isn't used.", "method": "Plane-wave PAW DFT. rev-vdW-DF2 made the structures and vibrations, from starts that learned potentials proposed, and r²SCAN+rVV10, optB88-vdW and RPBE are single points on those structures. optB88-vdW is close kin to rev-vdW-DF2, so their agreement shows little, and RPBE has no dispersion, so it binds large fragments too weakly. A star marks what is adsorbed. Each fragment is alone in its cell on a clean face, where a film that grows is crowded and rough. Energies are electronic, with no zero-point energy unless they say so. The slab is Al56Ru56, with its lowest 56 atoms held, in a cell of 1.77 nm² by 25 Å, with a dipole correction. Its k-mesh is 2×2 shifted for structures and 3×3 shifted for energies, which are extrapolated from a Gaussian smearing of 0.2 eV. Each energy had a search for lower electronic states. rev-vdW-DF2's also tested for a magnet, and the other methods have spin only where it found one. Free molecules and solids were relaxed in rev-vdW-DF2 too, in cells and meshes of their own, and each method has one cutoff for them and the slab. Atoms count as bonded within 1.22 times the sum of their covalent radii plus 0.1 Å, and hollows of different stacking aren't told apart. Wavenumbers are with the slab held still, so by the reduced mass the stretch of a bond to one of its atoms is too low, by up to about half where that atom is much the lighter.", "search": "The learned potential PET-MAD relaxed 112 starts, which were made by docking it at random sites. It then tried 96 changes to the lowest. Another learned potential relaxed 144 more starts. DFT relaxed 4 of the proposed structures.", "known_errors": ["Against 9 binding energies of H, O and small molecules on Ru, Rh and Ir, derived from measurements, the mean absolute error was 0.33 eV (29% of the mean size) in rev-vdW-DF2, 0.49 (43%) in r²SCAN+rVV10, 0.33 (29%) in optB88-vdW and 0.29 (25%) in RPBE. In rev-vdW-DF2, all of them were too strong. RPBE's error is mostly that of NH₃ and two alkanes, which it binds too weakly or not at all. In rev-vdW-DF2, 7 differences between them of over 0.2 eV (0.61 on average) were 25% off, and 100% had the right sign. So rev-vdW-DF2 missed our pass mark (0.2 eV and 25%, with differences under 50% off and 85% right in sign). Trends between faces are barely tested. No measured case had a halogen, a precursor or a large ligand, or was on Mo or a compound.", "In all 26 whole reactions that were checked against tabulated enthalpies (of metal halides, carbonyls and RuO₄), all four methods put the way from the gaseous precursor to the film too far uphill, by a mean 1.6 to 1.9 eV a molecule (47% to 57% of the mean size). Their spread doesn't show this error, and how it's shared among the steps is unknown.", "A random 75 early fragments were searched again, about three times as hard and from another seed. In rev-vdW-DF2 that found a state over 0.1 eV lower (3% of a mean formation energy) in 6 of them, by at most 0.8 eV. The larger ones among them had had about 50 to 65 starts on PET-MAD, where later ones have 112."], "first_starts_that_became_something_else_on_PET-MAD": {"Ru(Me-amd)2* + CO*": 5}, "formation_energy_eV": {"reaction": "Ru(solid) + 9 CH4(g) + 4 NH3(g) + H2O(g) → Ru(Me-amd)2(CO)* + 16 H2(g)", "rev-vdW-DF2": 7.66, "r²SCAN+rVV10": 8.68, "optB88-vdW": 7.41, "RPBE": 12.96, "range": "5.55 eV, 60% of their mean size (1.27 eV without RPBE)", "signs": "agree"}, "in_rev-vdW-DF2": {"bonded": "Ru to 1 Al and 2 Ru; N to 1 Ru (×3); C to 1 Ru (×3); N to 1 Al and 1 Ru", "bonds_to_the_slab_Å": {"Ru1–Al(s)": [2.3], "Ru1–Ru(s)": [2.83, 2.93], "N6–Ru(s)": [2.11], "C7–Ru(s)": [2.21], "N12–Ru(s)": [2.08], "N21–Ru(s)": [2.18], "C22–Ru(s)": [2.18], "N27–Al(s)": [1.94], "N27–Ru(s)": [2.25], "C32–Ru(s)": [2.08]}, "own_bonds_Å": {"Ru1–N6": 2.26, "C2–N6": 1.47, "N6–C7": 1.46, "C7–C8": 1.51, "Ru1–N12": 2.06, "C7–N12": 1.41, "N12–C13": 1.47, "Ru1–N21": 2.1, "C17–N21": 1.47, "N21–C22": 1.41, "C22–C23": 1.52, "C22–N27": 1.45, "N27–C28": 1.48, "Ru1–C32": 1.97, "C32–O33": 1.2}, "bader_charge_e": -1.81, "bader_charges_e": {"Ru1": 0.27, "C2": 0.32, "N6": -0.98, "C7": 0.54, "C8": 0.01, "N12": -1.02, "C13": 0.33, "C17": 0.31, "N21": -1.0, "C22": 0.54, "C23": 0.01, "N27": -1.23, "C28": 0.3, "C32": 0.66, "O33": -1.12}, "work_function_eV": {"clean": 4.91, "with_it": 4.08}, "d_band_centre_of_the_bonded_atoms_when_clean_eV": -0.83, "largest_move_of_a_slab_atom_Å": 0.37, "wavenumbers_cm-1": "78 95 97 126 134 146 162 165 167 174 194 197 209 215 221 235 247 257 269 285 299 301 311 331 335 337 355 367 377 406 421 430 439 491 504 530 544 558 590 622 734 741 875 894 989 999 1004 1009 1041 1069 1071 1073 1077 1085 1091 1094 1122 1127 1166 1181 1232 1281 1345 1351 1381 1384 1389 1394 1406 1410 1414 1415 1420 1425 1429 1432 1436 1442 1450 1455 1711 2892 2904 2912 2915 2918 2918 2960 2961 2978 2983 2984 2991 3001 3026 3032 3032 3048 3082", "poses_and_their_eV_above_it_on_the_structures_mesh": [["Ru to 1 Al and 2 Ru; N to 1 Ru (×3); C to 1 Ru (×3); N to 1 Al and 1 Ru", 0.0], ["Ru to 2 Al and 2 Ru; N to 1 Ru (×2); N to 1 Al; C to 1 Ru (×2); N to 1 Al and 1 Ru", 0.07], ["Ru to 2 Al and 2 Ru; N to 1 Al and 1 Ru (×2); C to 1 Ru (×2); N to 1 Ru (×2)", 0.31], ["Ru to 2 Al and 2 Ru; N to 1 Ru (×2); C to 1 Ru (×2); N to 1 Al; N to 2 Ru; C to 1 Al and 2 Ru; O to 1 Ru", 0.34]], "structure_Å": "Ru1 0.00 0.00 1.90; C2 -0.33 -3.09 3.22; H3 0.15 -4.09 3.22; H4 -0.19 -2.63 4.21; H5 -1.39 -3.25 3.03; N6 0.23 -2.24 2.15; C7 1.67 -2.03 2.21; C8 2.52 -2.99 3.01; H9 2.29 -2.91 4.08; H10 2.35 -4.03 2.70; H11 3.59 -2.78 2.86; N12 1.92 -0.65 2.27; C13 2.94 -0.08 3.16; H14 3.89 -0.61 3.04; H15 2.59 -0.15 4.20; H16 3.08 0.98 2.91; C17 -2.72 -0.54 3.15; H18 -2.27 -1.52 2.99; H19 -2.59 -0.25 4.21; H20 -3.79 -0.61 2.91; N21 -2.02 0.43 2.28; C22 -2.67 1.66 2.06; C23 -3.89 1.98 2.91; H24 -4.36 2.92 2.56; H25 -3.60 2.13 3.97; H26 -4.66 1.20 2.87; N27 -1.89 2.84 1.72; C28 -1.64 3.75 2.85; H29 -1.16 3.23 3.69; H30 -2.57 4.22 3.20; H31 -0.96 4.55 2.52; C32 0.58 1.87 2.12; O33 1.13 2.53 2.95; Al(s) -0.24 -0.24 -0.37; Ru(s) -0.26 2.29 0.26; Ru(s) 2.17 -1.10 0.26; Ru(s) -0.22 -2.76 0.16; Ru(s) -2.63 0.54 0.19; Al(s) -2.72 3.31 0.03"}, "run_times": ["a search for a fragment's poses with the learned potential PET-MAD (145 atoms): 2,024 s on 16 vCPUs (Intel Xeon).", "relaxations with a learned potential, and not DFT (145 atoms): 41 s on one shared H100.", "rev-vdW-DF2 relaxation of a slab, 5 runs (112 to 145 atoms): 59 to 1,130 s each on 16 vCPUs (AMD EPYC, Intel Xeon).", "rev-vdW-DF2 single point on a slab, with a search for lower electronic states, 4 runs (112 to 145 atoms): 43 to 1,105 s each on 16 vCPUs (AMD EPYC, Intel Xeon).", "r²SCAN+rVV10 single point on a slab, with a search for lower electronic states, 2 runs (112 to 145 atoms): 177 to 459 s each on 16 vCPUs (AMD EPYC, Intel Xeon).", "optB88-vdW single point on a slab, with a search for lower electronic states, 2 runs (112 to 145 atoms): 302 to 346 s each on 16 vCPUs (Intel Xeon).", "RPBE single point on a slab, with a search for lower electronic states, 2 runs (112 to 145 atoms): 69 s each on 16 vCPUs (AMD EPYC).", "rev-vdW-DF2 force constants of an adsorbate by finite differences in the DFT code, 6 runs (145 atoms): 899 to 1,553 s each on 16 vCPUs (AMD EPYC, Intel Xeon)."]}